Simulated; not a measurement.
{"formula": "SrCa2ZnN", "space_group": "P4/mmm", "property": "magnetic ground state among collinear orders", "method": {"name": "r²SCAN+rVV10", "program": "dft", "known_error": "On metals with no moment on V to Ni or in an f shell in our tests, it told rightly whether a magnet has a net moment or is an antiferromagnet in 4 of 7, gave moments to 7 of 18 that have no magnetic order, and made weak magnets' moments several times too large. Its competing phases and elements may have used any of our builds. Put on one zero, their energies agreed within 0.13 meV per atom in nine of ten, but about one magnetic run in fifty ended in another state."}, "notes": ["The moments are spins alone, and a site's is that within a sphere whose radius is about 0.4 of its atom's shortest bond."], "caution": "Some of these results are doubtful; see the notes after them.", "values": {"magnetic_order": "antiferromagnetic", "kind_of_order_is_decided_in_this_method": true, "net_moment_μB_per_formula_unit": 0.0, "site_moments_μB": {"Zn": [0.47, -0.47]}, "list_of_orders": [{"order": "the ground state's order (spins opposed in all of the Zn–Zn pairs at 4.85 Å and all at 5.25 Å)", "energy_meV_per_magnetic_atom": -81}, {"order": "spins opposed in half of the Zn–Zn pairs at 4.85 Å and all at 5.25 Å (0.3 μB on Zn)", "energy_meV_per_magnetic_atom": -65}, {"order": "spins opposed in all of the Zn–Zn pairs at 4.85 Å and none at 5.25 Å (0.3 μB on Zn)", "energy_meV_per_magnetic_atom": -33}, {"order": "spins opposed in half of the Zn–Zn pairs at 4.85 Å and none at 5.25 Å (0.2 μB on Zn)", "energy_meV_per_magnetic_atom": -24}, {"order": "parallel spins (0.1 μB on Zn)", "energy_meV_per_magnetic_atom": 0}]}, "structure": {"cell": {"a": 4.875, "c": 5.2}, "sites": [["Sr", "1a", 0, 0, 0], ["Ca", "2e", 0, 0.5, 0.5], ["Zn", "1c", 0.5, 0.5, 0], ["N", "1b", 0, 0, 0.5]], "relaxed_in": "r²SCAN+rVV10", "starting_structure": "a calculated one from the Alexandria database"}, "ground_state": {"method": "r²SCAN+rVV10", "program": "dft", "energy_above_hull_meV_per_atom": 85}, "notes_on_the_results": {"notes": ["By their coarse meshes of k-points, the list's energies can be several meV off.", "Spins are opposed in all of the Zn–Zn pairs at 4.87 Å and in all at 5.20 Å. The spins form alternating (111) layers, 2.9 Å apart. Only some starts reach its moments, and DFT often gives such a metal moments that the real one lacks, so this one's may not be real.", "This is the lowest state found from eight collinear starts. The list's distances and energies, per Zn, are from rougher runs with fewer k-points, on the structure relaxed from parallel spins. With the two compared states relaxed and with the full k-points, this state lies 88 meV per Zn below the state without moments. The list leaves out further states, from −21 up.", "The ground state's bands, in r²SCAN+rVV10, touch or overlap only slightly, and that functional can close a real gap."]}}